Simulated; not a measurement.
{"formula": "Hf2NiRh5", "space_group": "Pbam", "property": "electric field gradients and quadrupole couplings", "method": {"name": "r²SCAN", "program": "dft", "known_error": "In our tests on 74 crystals, 83 quadrupole couplings of various elements lay typically 10% from the measured ones, and within 25% four times in five, though small ones can be far off."}, "notes": ["The gradients are for atoms at rest. Vzz is the tensor's principal value of largest size. A coupling is the size of eQVzz/h, for the isotope's tabulated quadrupole moment Q (Stone, IAEA, INDC(NDS)-0833, 2021). A site's number counts its element's sites in the structure's order.", "Spin–orbit coupling is left out, which can move the gradients at and beside Hf. In our tests it moved some heavy elements' by next to nothing, and Bi's in Bi₂Se₃ by over half."], "caution": "Some of these results are doubtful; see the notes after them.", "values": {"sites": {"Hf": {"Vzz_1e21_V_per_m2": 0.85, "asymmetry": 0.21, "Vzz_axis": "along c", "isotope": "177Hf", "quadrupole_coupling_size_MHz": 69.0, "highest_NQR_line_MHz": 14.7}, "Ni": {"Vzz_1e21_V_per_m2": null}, "Rh1": {"Vzz_1e21_V_per_m2": -4.51, "asymmetry": 0.4}, "Rh2": {"Vzz_1e21_V_per_m2": -4.61, "asymmetry": 0.37}, "Rh3": {"Vzz_1e21_V_per_m2": -4.37, "asymmetry": 0.13}}}, "structure": {"cell": {"a": 5.479, "b": 10.944, "c": 3.911}, "sites": [["Hf", "4g", 0.2424, 0.3744, 0], ["Ni", "2b", 0, 0, 0.5], ["Rh", "2d", 0, 0.5, 0.5], ["Rh", "4g", 0.2369, 0.1219, 0], ["Rh", "4h", 0.0108, 0.7513, 0.5]], "relaxed_in": "r²SCAN", "starting_structure": "a guess, made by putting other elements into another crystal's structure, and relaxing or resizing it with learned potentials"}, "ground_state": {"method": "r²SCAN", "program": "dft", "energy_above_hull_meV_per_atom": 3, "magnetic_order": "none"}, "notes_on_the_results": {"notes": ["In 10²¹ V/m², Vzz comes out as +0.47 (asymmetry 0.56) at Ni. That isn't given as a value, since it changes much with the k-points.", "At Hf, a coarser mesh of k-points changes the gradient by 23%.", "At Rh1, Rh2 and Rh3, a coarser mesh of k-points may change the gradient by up to a quarter, or by 0.04 × 10²¹ V/m² where it is small."]}, "run_times": {"this_property": ["r²SCAN single point with electric field gradients, 2 runs (16 atoms): 17 s (378 k-points) and 36 s (800 k-points) on 16 vCPUs (AMD EPYC)."]}}